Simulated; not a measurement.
{"formula": "Y3Bi2As", "space_group": "P-3m1", "property": "electric field gradients and quadrupole couplings", "method": {"name": "r²SCAN+rVV10", "program": "dft", "known_error": "In our tests on 74 crystals, 83 quadrupole couplings of various elements lay typically 10% from the measured ones, and within 25% four times in five, though small ones can be far off."}, "notes": ["The gradients are for atoms at rest. Vzz is the tensor's principal value of largest size. A coupling is the size of eQVzz/h, for the isotope's tabulated quadrupole moment Q (Stone, IAEA, INDC(NDS)-0833, 2021, and for Bi arXiv:2503.19488). A site's number counts its element's sites in the structure's order. The gradients are calculated with harder PAW data than usual, which can change the gradients at elements other than Bi by about a tenth.", "Spin–orbit coupling is left out, which can move the gradients at and beside Bi. In our tests it moved some heavy elements' by next to nothing, and Bi's in Bi₂Se₃ by over half."], "caution": "Some of these results are doubtful; see the notes after them.", "structure": {"cell": {"a": 4.308, "c": 10.72}, "sites": [["Y", "1a", 0, 0, 0], ["Y", "2d", "1/3", "2/3", 0.3518], ["Bi", "2d", "1/3", "2/3", 0.8255], ["As", "1b", 0, 0, 0.5]], "relaxed_in": "r²SCAN+rVV10", "starting_structure": "a calculated one from the Open Quantum Materials Database"}, "values": {"sites": {"Y1": {"Vzz_1e21_V_per_m2": -0.18, "asymmetry": 0.0}, "Y2": {"Vzz_1e21_V_per_m2": 0.25, "asymmetry": 0.0}, "Bi": {"Vzz_1e21_V_per_m2": -0.28, "asymmetry": 0.0, "Vzz_axis": "along c", "isotope": "209Bi", "quadrupole_coupling_size_MHz": 2.83, "highest_NQR_line_MHz": 0.471}, "As": {"Vzz_1e21_V_per_m2": -1.7, "asymmetry": 0.0, "isotope": "75As", "quadrupole_coupling_size_MHz": 12.7, "highest_NQR_line_MHz": 6.37}}}, "ground_state": {"method": "r²SCAN+rVV10", "program": "dft", "energy_above_hull_meV_per_atom": 28, "magnetic_order": "none"}, "notes_on_the_results": {"notes": ["At Bi, a coarser mesh of k-points changes the gradient by 12%.", "By Löwdin's projections, Bi's p orbital along the axis of Vzz holds 1.32 electrons, and the two across it 1.31 each on average. These counts move charge from anions to cations, so they compare only between sites with like neighbours, and to about 0.03 electron. In our tests an imbalance of under 0.2 electron followed the gradient poorly.", "At Y1, Y2 and As, a coarser mesh of k-points may change the gradient by up to a quarter, or by 0.04 × 10²¹ V/m² where it is small.", "The remaining notes are on the crystal's structure and ground state.", "Spin–orbit coupling takes the ground state's density of states at the Fermi level from 0.13 to 0.17 per eV per atom."]}, "run_times": {"this_property": ["r²SCAN+rVV10 single point with electric field gradients, 2 runs (6 atoms, 800 eV cutoff): 18 s (1,125 k-points) and 30 s (2,888 k-points) on 16 vCPUs (AMD EPYC).", "r²SCAN+rVV10 single point (6 atoms, 576 k-points): 20 s on 4 vCPUs (AMD EPYC).", "Together these used 14 vCPU-minutes."]}}